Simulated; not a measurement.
{"formula": "TiTaBi", "space_group": "P4/nmm", "property": "orbital make-up of the electronic states", "method": {"name": "r²SCAN+rVV10, with Löwdin's projections of the states", "program": "our DFT code", "known_error": "In our tests on 61 crystals, our DFT code and VASP agreed within 0.05 eV on a centre and 1 point on a share nine times in ten, but another choice of orbitals often changes a share by 10 to 60% of itself, and typically moves a centre by 0.1 eV, or by 0.3 for an early metal's d and 0.7 for a metal's p."}, "notes": ["Our DFT code projects the states on free atoms' orbitals, made orthogonal by Löwdin's method, and our own script averages over energy, so counts and shares are approximate.", "A shell's centre is the mean energy of the middle 80% of its filled states, over all its element's atoms, and its marks are the means around their 10% and 90% points. Its count includes its share of the bonds, so a formally empty shell has one too.", "Energies are from the Fermi level, and states are counted down to −17 eV. A shell may have gaps between its marks, so its centre is a mean and needn't be a level. Weight in a distant band can pull a mark far out, and the centre too.", "Densities of states are of both spins, and are converged to about 5%, except beside narrow peaks and in dips. Those at the Fermi level are averaged over about 0.1 eV, so beside a steep edge they take in its tail.", "The rest of the states lies in shells that aren't named, such as most elements' outer s, or in no orbital, as between the atoms. Most metals' empty p shells aren't projected on, so their neighbours' counts and shares take in part of that weight.", "These states are calculated without spin–orbit coupling, which would split Bi 6p and Ta 5d."], "caution": "The crystal's structure or ground state is in some doubt; see the notes after the results.", "values": {"filled_shells": {"Ti 3d": {"electrons_per_atom": 2.8, "centre_eV": -1.35, "lower_mark_eV": -3.6, "upper_mark_eV": -0.2}, "Ta 5d": {"electrons_per_atom": 4.1, "centre_eV": -1.62, "lower_mark_eV": -3.4, "upper_mark_eV": -0.4}, "Bi 6s": {"electrons_per_atom": 1.8, "centre_eV": -10.79, "lower_mark_eV": -12.2, "upper_mark_eV": -5.6}, "Bi 6p": {"electrons_per_atom": 3.4, "centre_eV": -2.66, "lower_mark_eV": -5.4, "upper_mark_eV": -0.6}}, "states_at_the_fermi_level_per_eV_per_atom": 0.81, "mean_states_per_eV_per_atom_in_ranges_from_the_fermi_level": {"−1.5 to 0 eV": 1.23, "−0.3 to 0 eV": 0.97, "0 to 0.3 eV": 0.83, "0 to 1.5 eV": 0.74}, "shares_at_the_fermi_level_percent": {"Ti 3d": 50, "Ta 5d": 26, "Bi 6p": 15, "Bi 6s": 1, "the rest": 9}, "states_at_the_fermi_level_per_eV_per_atom_of_its_element": {"Ti 3d": 1.22, "Ta 5d": 0.62, "Bi 6s": 0.028, "Bi 6p": 0.35}}, "structure": {"origin_choice": 2, "cell": {"a": 3.394, "c": 11.442}, "sites": [["Ti", "2c", 0.25, 0.25, 0.1976], ["Ta", "2c", 0.25, 0.25, 0.9326], ["Bi", "2c", 0.25, 0.25, 0.6453]], "relaxed_in": "r²SCAN+rVV10", "starting_structure": "a calculated one from the Alexandria database"}, "ground_state": {"method": "r²SCAN+rVV10", "program": "our DFT code", "energy_above_hull_meV_per_atom": 51, "magnetic_order": "none"}, "notes_on_the_results": {"notes": ["Within 1.5 eV of the Fermi level the density of states, per eV and atom and averaged over about 0.1 eV, is highest (1.53) at −1.00 eV. It stays above half of that from −1.63 to +0.42 eV, which reaches beyond those 1.5 eV. Within 1.5 eV of the Fermi level it is lowest (0.50) at +1.25 eV.", "The remaining notes are on the crystal's structure and ground state.", "The crystal's relaxation moved far from the starting structure.", "The crystal's relaxation began in space group P2_1/m with 6 atoms in the primitive cell, and ended within 0.03 Å of the higher symmetry of space group P4/nmm."]}, "run_times": {"this_property": ["Our DFT code, r²SCAN+rVV10 single point with density of states (6 atoms, 363 k-points, 2,166-point k-mesh for the density of states): 23 s on 16 vCPUs (AMD EPYC)."]}}